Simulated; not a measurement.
{"formula": "BiGaIr2S6", "space_group": "P2_1/m", "property": "point defect", "of": {"defect": "Ir on Ga's site"}, "method": {"name": "HSE06 supercell at one k-point, with the atoms held where r²SCAN left them after a search in PBEsol, and corrected for its size", "program": "VASP 6.6.1, with our DFT code for the band gap and the permittivities, and pydefect 0.10.1 for the correction"}, "notes": ["Charges from +2 to −4 were calculated, in a supercell of 60 atoms whose images lie 10.6 Å apart. There, at one mean-value k-point, away from Γ, VASP relaxed 25 defect structures with PBEsol, and then, with r²SCAN, the best at each charge that the defect held. A relaxation stops, often at its first step in the second functional, once it is predicted to gain under 4 meV more in the first or 8 meV in the second, and that gain is counted. One that runs out of steps may have up to 50 meV left. The size correction (after Kumagai and Oba) uses a static permittivity of 13 to 26 by axis.", "An electron that might trap itself beside it wasn't sought. Only the nearest neighbours are listed, so longer bonds may be left out."], "caution": "The crystal's structure or ground state is in some doubt; see the notes after the results.", "values": {"host_band_gap_eV": 1.65, "stable_charges": [1, 0, -3, -4], "further_charges_may_be_stable": true, "transition_levels": [{"charges": "+1/0", "above_valence_band_eV": 0.26, "below_conduction_band_eV": 1.38}, {"charges": "0/-3", "above_valence_band_eV": 1.36, "below_conduction_band_eV": 0.29}, {"charges": "-3/-4", "above_valence_band_eV": 1.55, "below_conduction_band_eV": 0.1}]}, "structure": {"cell": {"a": 10.56, "b": 3.683, "c": 11.565, "beta": 116.24}, "sites": [["Bi", "2e", 0.0995, 0.25, 0.372], ["Ga", "2e", 0.6623, 0.25, 0.9211], ["Ir", "2e", 0.2516, 0.25, 0.7526], ["Ir", "2e", 0.4572, 0.25, 0.3532], ["S", "2e", 0.0499, 0.25, 0.7963], ["S", "2e", 0.2537, 0.25, 0.1446], ["S", "2e", 0.4587, 0.25, 0.7228], ["S", "2e", 0.6322, 0.25, 0.5699], ["S", "2e", 0.6399, 0.25, 0.107], ["S", "2e", 0.8554, 0.25, 0.3917]], "relaxed_in": "r²SCAN", "starting_structure": "a calculated one from the Open Quantum Materials Database"}, "ground_state": {"method": "r²SCAN", "program": "our DFT code", "energy_above_hull_meV_per_atom": 28, "magnetic_order": "none"}, "notes_on_the_results": {"notes": ["VASP then ran HSE06 on seven of the defect's structures and on the perfect cell, with the atoms held. Those are the states that were stable in r²SCAN or might become so, with any other spin that lay lowest in PBEsol but that neither of the two could hold, and the hybrid hasn't tested any other charge. The valence-band top is the perfect cell's highest level, moved by r²SCAN's step from its k-point to the true top, and the gap of 1.6 eV is HSE06's by our DFT code. These values leave out spin–orbit coupling, which narrows the ground state's gap by 0.07 eV.", "As the Fermi level rises through the gap, the defect's charge goes from +1 to 0, then −3, then −4. (+1/0) lies 0.26 eV above the valence-band top and 1.38 eV below the conduction-band bottom. (0/−3) lies 1.36 eV above the valence-band top and 0.29 eV below the conduction-band bottom. It takes more than one electron at once (negative U), and there the charge −1 lies 0.38 eV higher and −2 lies 0.01 eV higher. (−3/−4) lies 1.55 eV above the valence-band top and 0.10 eV below the conduction-band bottom.", "Counting from the valence-band top, the study from r²SCAN's energies, in the same gap, has (+2/+1) at 0.15 eV; (+1/0) at 0.38 eV; (0/−2) at 1.26 eV; (−2/−3) at 1.34 eV; (−3/−4) at 1.48 eV. Not all of that study's levels are settled.", "At a charge of 0, it has 6 S at 2.26 to 2.73 Å, where Ga had 4 S at 2.26 to 2.35 Å, and lies 0.9 Å off the site. At a charge of +1, with one unpaired electron and 65% of the atoms' spin on one S and one Ir, it has 6 S at 2.23 to 2.66 Å, where Ga had 4 S at 2.26 to 2.35 Å, and lies 1.0 Å off the site. At a charge of −3, with one unpaired electron and 66% of the atoms' spin on one Ir, it has 5 S at 2.28 to 2.49 Å, where Ga had 4 S at 2.26 to 2.35 Å, and lies 0.5 Å off the site, and one S atom has moved 1.0 Å towards the defect's site. At a charge of −4, it has 5 S at 2.30 to 2.64 Å and 1 Ga at 2.60 Å, where Ga had 4 S at 2.26 to 2.35 Å, and lies 0.6 Å off the site, and one S atom has moved 0.9 Å towards the defect's site.", "Where Ir has a partly filled d or f shell, its levels are less sure, since its structures and spins come from semilocal functionals, and a hybrid too can misplace such a shell. This method has missed carriers that trap themselves on low-spin Co in its oxides, so it may miss one on Ir here, and a level near a band edge may in truth be deeper. That near the conduction-band bottom, and at so high a charge, (0/−3) and (−3/−4) may not lie in the gap at all, given the error of the correction for the cell's size.", "The remaining notes are on the crystal's structure and ground state.", "Spin–orbit coupling narrows the gap in r²SCAN little, if at all. In our tests on such compounds of Pb, Bi or Po, that gap was typically 20 to 30% narrower than HSE06's, which may itself be too wide."], "on_the_method": {"known_error": "This sort of defect wasn't checked systematically, but donors' levels deeper than 0.1 eV were 0.3 eV from measured ones on average, and anion vacancies' 0.5 eV."}}, "run_times": {"this_property": ["Our DFT code, r²SCAN single point (20 atoms, 24 k-points): 22 s on 4 vCPUs (AMD EPYC).", "Our DFT code, r²SCAN single point (20 atoms, 100 k-points): 16 s on 16 vCPUs (AMD EPYC).", "Our DFT code, HSE06 single point with band energies (20 atoms, 48 k-points, bands at 4 k-points): 3.1 min on 32 vCPUs (AMD EPYC).", "Our DFT code, r²SCAN single point with band energies (20 atoms, 70 k-points, bands at 4 k-points): 10 s on 16 vCPUs (AMD EPYC).", "Our DFT code, r²SCAN DFPT Γ-point phonons, permittivity and Born charges with their ground state (20 atoms, 70 k-points, further k-points of its own for the field's response): 3.5 min on 16 vCPUs (AMD EPYC).", "pydefect, finite-size charge corrections, 34 runs: 2 to 4 s each on 4 vCPUs (AMD EPYC), summing to 89 s.", "Its runs, timed or not, include those on the perfect crystal, and the semilocal search for the defect's structures."]}}